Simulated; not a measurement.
{"formula": "LaSc3Ag4", "space_group": "P4/mmm", "property": "plasma frequency and Fermi velocity", "method": {"name": "r²SCAN", "program": "The DFT code and BoltzTraP2 26.3.1", "known_error": "In our tests on 28 metals, its plasma frequencies missed the measured ones by 13% in the median and were mostly too high, most of all in the magnets Fe and FeSn, at 1.7 and 2.6 times the measured."}, "notes": ["BoltzTraP2 interpolated the bands from 735 irreducible k-points. The sums over the Fermi surface are at 300 K, without spin–orbit coupling. The plasma frequency is Drude's, unscreened. All electrons are taken to have one mean free path λ, which isn't calculated. Correlations that make electrons heavier are left out."], "values": {"plasma_frequency_eV": 3.95, "rms_fermi_velocity_1e5_m_per_s": 4.2, "resistivity_times_mean_free_path_1e-16_ohm_m2": 14.0, "lowest_plasma_frequency_eV": 3.53, "highest_plasma_frequency_eV": 4.15, "resistivity_times_mean_free_path_along_best_axis_1e-16_ohm_m2": 13.0, "resistivity_times_mean_free_path_along_worst_axis_1e-16_ohm_m2": 16.4}, "structure": {"cell": {"a": 4.957, "c": 7.13}, "sites": [["La", "1a", 0, 0, 0], ["Sc", "1b", 0, 0, 0.5], ["Sc", "1c", 0.5, 0.5, 0], ["Sc", "1d", 0.5, 0.5, 0.5], ["Ag", "4i", 0, 0.5, 0.2795]], "relaxed_in": "r²SCAN", "starting_structure": "a calculated one from the Alexandria database"}, "ground_state": {"method": "r²SCAN", "program": "dft", "energy_above_hull_meV_per_atom": 51, "magnetic_order": "none"}, "notes_on_the_results": {"notes": ["The plasma frequency is 4.15 eV in the ab plane and 3.53 along c, with a root mean square of 3.95. On their own k-mesh, these sums have 0.74 states per eV and atom at the Fermi level.", "The resistivity times λ is 13.0 × 10⁻¹⁶ Ω m² in the ab plane and 16.4 along c, with a harmonic mean of 14.0."]}, "run_times": {"this_property": ["r²SCAN single point with band energies, 2 runs (8 atoms, 256 k-points): 17 s (bands at 54 k-points) and 21 s (bands at 126 k-points) on 4 vCPUs (AMD EPYC).", "r²SCAN single point with band energies, 5 runs (8 atoms, 256 k-points): from 11 s (bands at 320 k-points) to 16 s (bands at 735 k-points) on 16 vCPUs (AMD EPYC), summing to 63 s.", "BoltzTraP2, band interpolation and Boltzmann transport, 4 runs (8 atoms, 8 bands): from 4 s (54 irreducible k-points) to 8 s (735 irreducible k-points) on 4 vCPUs (AMD EPYC), summing to 21 s.", "Together these used 21 vCPU-minutes."]}}